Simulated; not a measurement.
{"formula": "Sr2Au7Zn12", "space_group": "P-6", "property": "electric field gradients and quadrupole couplings", "method": {"name": "r²SCAN", "program": "dft", "known_error": "These runs use's own PAW data, which differ from the ground state's."}, "notes": ["The gradients are for atoms at rest. Vzz is the tensor's principal value of largest size. A coupling is the size of eQVzz/h, for the isotope's tabulated quadrupole moment Q (Stone, IAEA, INDC(NDS)-0833, 2021). A site's number counts its element's sites in the structure's order.", "Spin–orbit coupling is left out, which can move the gradients at and beside Au. In our tests it moved some heavy elements' by next to nothing, and Bi's in Bi₂Se₃ by over half."], "caution": "Some of these results are doubtful; see the notes after them.", "values": {"sites": {"Sr1": {"Vzz_1e21_V_per_m2": -0.36, "asymmetry": 0.0, "isotope": "87Sr", "quadrupole_coupling_size_MHz": 2.64, "highest_NQR_line_MHz": 0.439}, "Sr2": {"Vzz_1e21_V_per_m2": -3.15, "asymmetry": 0.0, "isotope": "87Sr", "quadrupole_coupling_size_MHz": 23.2, "highest_NQR_line_MHz": 3.87}, "Au1": {"Vzz_1e21_V_per_m2": -5.58, "asymmetry": 0.0, "Vzz_axis": "along c", "isotope": "197Au", "quadrupole_coupling_size_MHz": 73.9, "highest_NQR_line_MHz": 36.9}, "Au2": {"Vzz_1e21_V_per_m2": -7.07, "asymmetry": 0.88, "Vzz_axis": "at right angles to c", "isotope": "197Au", "quadrupole_coupling_size_MHz": 93.5, "highest_NQR_line_MHz": 52.4}, "Au3": {"Vzz_1e21_V_per_m2": 24.9, "asymmetry": 0.55, "Vzz_axis": "at right angles to c", "isotope": "197Au", "quadrupole_coupling_size_MHz": 329, "highest_NQR_line_MHz": 173}, "Zn1": {"Vzz_1e21_V_per_m2": -3.1, "asymmetry": 0.8, "isotope": "67Zn", "quadrupole_coupling_size_MHz": 9.15, "highest_NQR_line_MHz": 2.5}, "Zn2": {"Vzz_1e21_V_per_m2": 3.39, "asymmetry": 0.4, "isotope": "67Zn", "quadrupole_coupling_size_MHz": 10.0, "highest_NQR_line_MHz": 2.92}, "Zn3": {"Vzz_1e21_V_per_m2": -2.05, "asymmetry": 0.6, "isotope": "67Zn", "quadrupole_coupling_size_MHz": 6.06, "highest_NQR_line_MHz": 1.71}, "Zn4": {"Vzz_1e21_V_per_m2": 4.42, "asymmetry": 0.52, "isotope": "67Zn", "quadrupole_coupling_size_MHz": 13.0, "highest_NQR_line_MHz": 3.73}}}, "structure": {"cell": {"a": 10.11, "c": 4.263}, "sites": [["Sr", "1a", 0, 0, 0], ["Sr", "1d", "1/3", "2/3", 0.5], ["Au", "1e", "2/3", "1/3", 0], ["Au", "3j", 0.0283, 0.4689, 0], ["Au", "3k", 0.2473, 0.2419, 0.5], ["Zn", "3j", 0.1536, 0.7688, 0], ["Zn", "3j", 0.3748, 0.2013, 0], ["Zn", "3k", 0.0122, 0.2878, 0.5], ["Zn", "3k", 0.5558, 0.4129, 0.5]], "relaxed_in": "r²SCAN", "starting_structure": "a calculated one from the Alexandria database"}, "ground_state": {"method": "r²SCAN", "program": "dft", "energy_above_hull_meV_per_atom": 18, "magnetic_order": "none"}, "notes_on_the_results": {"notes": ["At Au2, a coarser mesh of k-points changes the gradient by 7%.", "By Löwdin's projections in the DFT code, Au1's d orbitals hold 9.76 electrons, and dxy + dx²−y² − (dxz + dyz)/2 − dz² is 0.00, with z along the axis of Vzz; Au2's d orbitals hold 9.76 electrons, and dxy + dx²−y² − (dxz + dyz)/2 − dz² is 0.00, with z along the axis of Vzz; Au3's d orbitals hold 9.75 electrons, and dxy + dx²−y² − (dxz + dyz)/2 − dz² is −0.03, with z along the axis of Vzz. These counts move charge from anions to cations, so they compare only between sites with like neighbours, and to about 0.03 electron. A positive imbalance makes Vzz more positive, but uneven p orbitals, which aren't counted, often outweigh it.", "The gradient at Au1, Au2 and Au3 is less sure than the known error says. Those of linear gold(I) were 11 to 38% too small, and those of square-planar gold(III) up to 1.9 mm/s off, most of all where the measured one is near zero.", "At Sr1, Sr2, Zn1, Zn2, Zn3 and Zn4, a coarser mesh of k-points may change the gradient by up to a quarter, or by 0.04 × 10²¹ V/m² where it is small.", "Where the asymmetry is near 1, Vzz's sign and axis say little."]}, "run_times": {"this_property": ["r²SCAN single point with electric field gradients (21 atoms, 735 k-points): 5.5 min on 4 vCPUs (Intel Xeon).", "r²SCAN single point with electric field gradients on a coarser k-mesh as a check (21 atoms, 300 k-points): 60 s on 4 vCPUs (Intel Xeon).", "r²SCAN single point (21 atoms, 300 k-points): 35 s on 16 vCPUs (AMD EPYC).", "Together these used 35 vCPU-minutes."]}}